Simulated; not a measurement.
{"formula": "BaAlSiH", "space_group": "P3m1", "property": "Seebeck coefficient against doping and temperature", "of": {"carriers": "holes"}, "method": {"name": "Boltzmann equation at a constant relaxation time, on r²SCAN's bands with spin–orbit coupling", "program": "The DFT code and BoltzTraP2 26.3.1", "known_error": "In our tests on 18 doped crystals with gaps under 1 eV in r²SCAN, it missed 76 measured coefficients by 24 μV/K in the median, and nine in ten by under 100."}, "notes": ["BoltzTraP2 interpolated the bands from 424 k-points that symmetry leaves distinct, and misses further points near the edges by about 2 meV.", "Each mass is that of one parabolic band with as many holes and the same conductivity or Seebeck coefficient. Those are of the holes alone, and count the undoped crystal's own among them.", "The values without an axis are for grains of all orientations side by side.", "While one sign of carrier conducts, the coefficient depends on how the relaxation time changes with energy, and not on its length. The second set of values has scattering in proportion to the density of states, which in doped crystals missed measurements by more, nearly always falling short, and sometimes had the wrong sign.", "Doping only moves the Fermi level in the static crystal's bands, which is crude at 10²¹ per cm³. Phonon drag and polarons are left out, and whether the crystal can be so doped or so heated isn't calculated."], "caution": "Some of these results are doubtful; see the notes after them.", "structure": {"cell": {"a": 4.318, "c": 5.257}, "sites": [["Ba", "1a", 0, 0, 0], ["Al", "1b", "1/3", "2/3", 0.4622], ["Si", "1c", "2/3", "1/3", 0.5419], ["H", "1b", "1/3", "2/3", 0.1338]], "relaxed_in": "r²SCAN", "starting_structure": "a calculated one from the Materials Project"}, "values": {"net_doping_per_cm3": [1e+18, 1e+19, 1e+20, 1e+21], "seebeck_coefficient_microvolt_per_K": {"300 K": [511, 316, 144, 67], "600 K": [636, 440, 255, 132], "900 K": [238, 520, 338, 180]}, "seebeck_coefficient_with_scattering_by_density_of_states_microvolt_per_K": {"300 K": [460, 265, 92, -3], "600 K": [548, 352, 163, 23], "900 K": [135, 405, 223, 61]}, "seebeck_coefficient_by_axis_microvolt_per_K": {"a": {"300 K": [513, 317, 146, 64], "600 K": [637, 440, 255, 127], "900 K": [225, 517, 336, 176]}, "c": {"300 K": [504, 308, 133, 83], "600 K": [633, 436, 255, 154], "900 K": [303, 530, 349, 194]}}, "conductivity_over_relaxation_time_1e18_per_ohm_m_s": {"300 K": [0.034, 0.34, 3.3, 31], "600 K": [0.032, 0.32, 3.2, 28], "900 K": [0.051, 0.28, 2.8, 24]}, "conductivity_over_relaxation_time_by_axis_1e18_per_ohm_m_s": {"a": {"300 K": [0.042, 0.41, 4.0, 39], "600 K": [0.04, 0.39, 3.9, 34], "900 K": [0.063, 0.35, 3.4, 29]}, "c": {"300 K": [0.02, 0.2, 1.8, 15], "600 K": [0.018, 0.17, 1.7, 15], "900 K": [0.027, 0.16, 1.5, 14]}}, "undoped_seebeck_coefficient_microvolt_per_K": {"600 K": -335, "900 K": -262}, "undoped_seebeck_coefficient_with_scattering_by_density_of_states_microvolt_per_K": {"600 K": -252, "900 K": -306}, "undoped_seebeck_coefficient_by_axis_microvolt_per_K": {"a": {"600 K": -360, "900 K": -272}, "c": {"600 K": -193, "900 K": -207}}, "undoped_conductivity_over_relaxation_time_1e18_per_ohm_m_s": {"600 K": 0.0013, "900 K": 0.051}, "undoped_conductivity_over_relaxation_time_by_axis_1e18_per_ohm_m_s": {"a": {"600 K": 0.0016, "900 K": 0.065}, "c": {"600 K": 0.00055, "900 K": 0.025}}, "undoped_carriers_of_each_sign_per_cm3": {"600 K": 1.3e+16, "900 K": 5.6e+17}, "fermi_level_below_the_valence_band_top_eV": {"300 K": [-0.09, -0.03, 0.05, 0.24], "600 K": [-0.24, -0.12, 0.01, 0.2], "900 K": [-0.41, -0.25, -0.07, 0.15]}, "conductivity_mass_in_electron_masses": {"300 K": [0.82, 0.82, 0.86, 0.91], "600 K": [0.88, 0.88, 0.89, 1.0], "900 K": [1.0, 1.0, 1.0, 1.2]}, "seebeck_mass_in_electron_masses": {"300 K": [1.1, 1.2, 1.2, 2.3], "600 K": [1.5, 1.5, 1.6, 2.5], "900 K": [2.1, 2.1, 2.1, 2.7]}, "highest_power_factor_over_relaxation_time_1e10_W_per_m_K2_s": {"300 K": 14, "600 K": 49, "900 K": 79}, "doping_at_that_power_factor_per_cm3": {"300 K": 1e+21, "600 K": 1e+21, "900 K": 1e+21}, "seebeck_coefficient_at_that_power_factor_microvolt_per_K": {"300 K": 67, "600 K": 132, "900 K": 180}, "with_a_coefficient_of_at_least_100_microvolt_per_K": {"highest_power_factor_over_relaxation_time_1e10_W_per_m_K2_s": {"300 K": 8.6}, "doping_at_that_power_factor_per_cm3": {"300 K": 3e+20}, "seebeck_coefficient_at_that_power_factor_microvolt_per_K": {"300 K": 100}}, "gap_of_these_bands_eV": 0.95}, "ground_state": {"method": "r²SCAN", "program": "dft", "energy_above_hull_meV_per_atom": 0, "magnetic_order": "none"}, "notes_on_the_results": {"notes": ["The undoped crystal's own electrons and holes change the coefficient by 10 μV/K or more up to 10¹⁹ per cm³ at 900 K, and the second set's often at heavier doping and lower temperature too. Those values hang on the gap, and on giving electrons and holes the same relaxation time. r²SCAN usually makes a gap too narrow. HSE06 gives these bands a gap of 1.18 eV.", "The bands have a gap of 0.95 eV, against a gap of 0.97 eV without spin–orbit coupling.", "Within 0.3 eV of their top, the valence bands have maxima at a point near k = (0.03, 0, 0.5) (one valley), at A (one valley, 0.08 eV lower) and at A (one valley, 0.11 eV lower). Here k is in the reciprocal axes of the conventional cell. Valleys with a barrier of under 15 meV between them count as one.", "The undoped values hang on the gap, and the coefficient above all on the assumption that electrons and holes have the same relaxation time. At 600 K they hold only for a perfect crystal, since a real one's defects can outnumber so few carriers. At 300 K the gap is too wide for the sums to give them.", "The highest power factor is sought among the dopings of 10¹⁷ to 10²¹ per cm³ that give the coefficient the carriers' own sign, and leave the Fermi level within 0.5 eV of the gap. At 300, 600 and 900 K it is still rising at one of those limits. At 300 K its coefficient is under 100 μV/K in size, so the carriers' own conduction of heat would leave a poor thermoelectric.", "The remaining notes are on the crystal's structure and ground state.", "At its size, the gap in r²SCAN is typically 20 to 40% too narrow, by our tests, and can be under half the real one."]}, "run_times": {"this_property": ["r²SCAN+SOC single point with band energies, 2 runs (4 atoms, 135 k-points): 12 s (bands at 15 k-points) and 13 s (bands at 60 k-points) on 4 vCPUs (Intel Xeon).", "r²SCAN+SOC single point with band energies, 2 runs (4 atoms, 135 k-points): 10 s (bands at 182 k-points) and 17 s (bands at 207 k-points) on 16 vCPUs (Intel Xeon).", "BoltzTraP2, band interpolation and Boltzmann transport (4 atoms, 8 bands, 424 irreducible k-points): 51 s on 4 vCPUs (AMD EPYC).", "BoltzTraP2, band interpolation and search for valleys (4 atoms, 8 bands, 424 irreducible k-points): 51 s on 4 vCPUs (AMD EPYC).", "Together these used 16 vCPU-minutes."]}}